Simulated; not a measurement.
{"formula": "In2AlAs3", "space_group": "I-4m2", "property": "Seebeck coefficient against doping and temperature", "of": {"carriers": "electrons"}, "method": {"name": "Boltzmann equation at a constant relaxation time, on r²SCAN's bands with spin–orbit coupling and without rVV10", "program": "The DFT code and BoltzTraP2 26.3.1", "known_error": "In our tests on 18 doped crystals with gaps under 1 eV in r²SCAN, it missed 76 measured coefficients by 24 μV/K in the median, and nine in ten by under 100. Our checks add no k-points between the lines that a note describes, so a value can occasionally be off by several times what they show, above all where many bands cross near an edge, as in a supercell."}, "notes": ["Each mass is that of one parabolic band with as many electrons and the same conductivity or Seebeck coefficient. Those are of the electrons alone, and count the undoped crystal's own among them.", "The values without an axis are for grains of all orientations side by side.", "While one sign of carrier conducts, the coefficient depends on how the relaxation time changes with energy, and not on its length. The second set of values has scattering in proportion to the density of states, which in doped crystals missed measurements by more, nearly always falling short, and sometimes had the wrong sign.", "Doping only moves the Fermi level in the static crystal's bands, which is crude at 10²¹ per cm³. Phonon drag and polarons are left out, and whether the crystal can be so doped or so heated isn't calculated."], "caution": "Some of these results are doubtful; see the notes after them.", "structure": {"cell": {"a": 4.196, "c": 17.837}, "sites": [["In", "4e", 0, 0, 0.3374], ["Al", "2a", 0, 0, 0], ["As", "2c", 0, 0.5, 0.25], ["As", "4f", 0, 0.5, 0.5742]], "relaxed_in": "r²SCAN+rVV10", "starting_structure": "a calculated one, made by putting other elements into a structure from the Materials Project or the Crystallography Open Database and relaxing it with the learned potential PET-OMat"}, "values": {"net_doping_per_cm3": [1e+18, 1e+19, 1e+20, 1e+21], "seebeck_coefficient_microvolt_per_K": {"300 K": [-156, -48, null, null], "600 K": [-243, -94, null, null], "900 K": [-300, -138, null, null]}, "seebeck_coefficient_with_scattering_by_density_of_states_microvolt_per_K": {"300 K": [-108, -16, null, null], "600 K": [-181, -40, null, null], "900 K": [-231, -67, null, null]}, "seebeck_coefficient_by_axis_microvolt_per_K": {"a": {"300 K": [-156, -48, null, null], "600 K": [-243, -95, null, null], "900 K": [-301, -140, null, null]}, "c": {"300 K": [-156, -48, null, null], "600 K": [-243, -93, null, null], "900 K": [-298, -135, null, null]}}, "conductivity_over_relaxation_time_1e18_per_ohm_m_s": {"300 K": [0.39, 2.9, null, null], "600 K": [0.34, 2.8, null, null], "900 K": [0.31, 2.6, null, null]}, "conductivity_over_relaxation_time_by_axis_1e18_per_ohm_m_s": {"a": {"300 K": [0.43, 3.2, null, null], "600 K": [0.38, 3.0, null, null], "900 K": [0.34, 2.8, null, null]}, "c": {"300 K": [0.32, 2.4, null, null], "600 K": [0.28, 2.3, null, null], "900 K": [0.25, 2.1, null, null]}}, "undoped_seebeck_coefficient_microvolt_per_K": {"600 K": -484, "900 K": -315}, "undoped_seebeck_coefficient_with_scattering_by_density_of_states_microvolt_per_K": {"600 K": -636, "900 K": -414}, "undoped_seebeck_coefficient_by_axis_microvolt_per_K": {"a": {"600 K": -484, "900 K": -318}, "c": {"600 K": -484, "900 K": -307}}, "undoped_conductivity_over_relaxation_time_1e18_per_ohm_m_s": {"600 K": 0.0017, "900 K": 0.038}, "undoped_conductivity_over_relaxation_time_by_axis_1e18_per_ohm_m_s": {"a": {"600 K": 0.0018, "900 K": 0.042}, "c": {"600 K": 0.0013, "900 K": 0.031}}, "undoped_carriers_of_each_sign_per_cm3": {"600 K": 4000000000000000.0, "900 K": 1.1e+17}, "fermi_level_above_the_conduction_band_bottom_eV": {"300 K": [0.04, 0.22, null, null], "600 K": [0.0, 0.2, null, null], "900 K": [-0.07, 0.17, null, null]}, "conductivity_mass_in_electron_masses": {"300 K": [0.072, 0.096, null, null], "600 K": [0.082, 0.1, null, null], "900 K": [0.093, 0.11, null, null]}, "seebeck_mass_in_electron_masses": {"300 K": [0.065, 0.075, null, null], "600 K": [0.069, 0.078, null, null], "900 K": [0.075, 0.084, null, null]}, "highest_power_factor_over_relaxation_time_1e10_W_per_m_K2_s": {"300 K": 0.96, "600 K": 2.6, "900 K": 7.5}, "doping_at_that_power_factor_per_cm3": {"300 K": 1e+18, "600 K": 5e+18, "900 K": 7e+19}, "seebeck_coefficient_at_that_power_factor_microvolt_per_K": {"300 K": -138, "600 K": -135, "900 K": -84}, "with_a_coefficient_of_at_least_100_microvolt_per_K": {"highest_power_factor_over_relaxation_time_1e10_W_per_m_K2_s": {"900 K": 5.0}, "doping_at_that_power_factor_per_cm3": {"900 K": 2e+19}, "seebeck_coefficient_at_that_power_factor_microvolt_per_K": {"900 K": -101}}, "gap_of_these_bands_eV": 0.75}, "ground_state": {"method": "r²SCAN+rVV10", "program": "dft", "energy_above_hull_meV_per_atom": 13, "magnetic_order": "none"}, "notes_on_the_results": {"notes": ["The bands have a gap of 0.75 eV, against a gap of 0.85 eV without spin–orbit coupling.", "Within 0.3 eV of their bottom, the conduction bands have minima at Γ (one valley).", "The sums count the calculated bands' states within 1.2 eV of the band edges, with BoltzTraP2's limit on the Fermi function's argument (fd._FD_XMAX) set to 60. For the second set, our script finds the mean squared velocity at each energy in bins of 0.005 meV, on up to eight randomly shifted k-meshes.", "BoltzTraP2 interpolated the bands from 373 k-points that symmetry leaves distinct, and misses further points near the edges by about 1 meV. The crystal's lattice planes lie up to 8.9 Å apart, so each k-point near a band edge was put on a line of 12 across the zone, at right angles to those planes. As a check, the sums were repeated with lines of half as many, and with a Fourier series that is smoother from one line to the next, each time with other random shifts. That changes the given tables of Seebeck coefficients and conductivities by 1% or less, with a coefficient's size taken as at least 86 μV/K and at most 500.", "The undoped values hang on the gap, and the coefficient above all on the assumption that electrons and holes have the same relaxation time. At 600 K they hold only for a perfect crystal, since a real one's defects can outnumber so few carriers. At 300 K so few carriers cross the gap that they aren't given.", "A null Seebeck coefficient at one doping is where the Fermi level would lie over 0.5 eV beyond the gap, which wasn't calculated.", "The highest power factor is sought among the dopings of 10¹⁷ to 10²¹ per cm³ that give the coefficient the carriers' own sign, and leave the Fermi level within 0.5 eV of the gap. At 900 K it is still rising at one of those limits. At 900 K its coefficient is under 100 μV/K in size, so the carriers' own conduction of heat would leave a poor thermoelectric.", "The remaining notes are on the crystal's structure and ground state.", "At its size, the gap in r²SCAN+rVV10 is typically 20 to 40% too narrow, by our tests, and can be under half the real one."]}, "run_times": {"this_property": ["r²SCAN single point, 2 runs (6 atoms): 9 s (243 k-points) and 10 s (64 k-points) on 4 vCPUs (AMD EPYC).", "r²SCAN single point with band energies, 2 runs (6 atoms, 144 k-points): 7 s (bands at 3 k-points) and 16 s (bands at 87 k-points) on 4 vCPUs (AMD EPYC).", "r²SCAN+SOC single point with band energies, 3 runs (6 atoms, 147 k-points): from 11 s (bands at 30 k-points) to 23 s (bands at 57 k-points) on 16 vCPUs (AMD EPYC), summing to 54 s.", "r²SCAN+SOC single point with band energies, 2 runs (6 atoms, 147 k-points): 22 s (bands at 15 k-points) and 3.3 min (bands at 223 k-points) on 4 vCPUs.", "BoltzTraP2, band interpolation and Boltzmann transport, 3 runs (6 atoms, 12 bands): from 16 s (373 irreducible k-points) to 29 s (309 irreducible k-points) on 4 vCPUs (AMD EPYC), summing to 74 s.", "BoltzTraP2, band interpolation and search for valleys (6 atoms, 12 bands, 156 irreducible k-points): 8 s on 4 vCPUs (Intel Xeon).", "Together these used 37 vCPU-minutes."]}}